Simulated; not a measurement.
{"property": "formation energy and charge levels of a defect in a 2D semiconductor or insulator", "host": "monolayer HfS₂ (1T)", "formula": "HfS2", "defect": "Ti on a site of Hf beside O on a site of S", "symbol": "Ti_Hf–O_S", "series": ["Atoms on a site of Hf, beside O on a site of S, in monolayer HfS₂, with what is put in changing", "Monolayers with Ti on the site of a cation beside O on the site of an anion, with the host changing"], "method": "Plane-wave PAW DFT in our DFT code, on a free-standing monolayer that repeats only in its plane, with no symmetry and no vibrations. r²SCAN+rVV10 made 75 rough relaxations in a cell of 36 sites at one k-point, from different sites, remade bonds, random moves and net spins, and from the lowest neutral shapes among 120 relaxations in a learned potential. The search had no starts from the learned potential PET-MAD. In 3,051 other cases its starts gave a neutral form over 0.1 eV (4% of a typical gap) below the other first starts' in 1.0%, and such a form of another defect in 2.4%. That test covered only neutral states. r²SCAN+rVV10 relaxed the lowest few at each charge in the main cell of 108 sites at Γ, and HSE06, which has no dispersion here, relaxed the lowest few of those, and each charge's shape at the next. r²SCAN+rVV10 also tried HSE06's lowest. rev-vdW-DF2 relaxed only r²SCAN+rVV10's lowest, or failing that HSE06's. Each of these three functionals has its own lattice, which is held. Forces were brought under 0.025 eV/Å. The charges from −2 to +2 were tried. The screened hybrid is a single point on HSE06's structure. It is r²SCAN with a share of exact exchange that follows the sheet's calculated screening, from 10% at short range to 100% at long range. Spin–orbit coupling is only in the values that name it, which are single points with any moment along the normal. Each listed charge's lowest state in the main cell was tested by our DFT code's search for lower electronic states. A charged cell is corrected to a lone defect by our own form of the dielectric-slab correction (after Komsa and others, Phys. Rev. X 4, 031044), with r²SCAN+rVV10's static polarisabilities and the far atoms' potentials. The large cell has 192 sites.", "lab_check_and_known_error": "This kind missed its lab check for levels, sites and ionisation energies, and passed it for the type of doping. The levels were measured by tunnelling in Mo and W dichalcogenides on substrates, while these sheets are free, and are themselves uncertain by 0.1 to 0.35 eV. With spin–orbit shifts added, HSE06's one-electron levels missed 21 measured depths by 0.30 eV on average (14% of the gap, against a mark of 10%), mostly by being shallower, and ordered 87% of clearly different pairs rightly. Its charge transition levels missed 12 by 0.29 eV (15%), the screened hybrid's by 0.27 (14%), and both ordered only 55% rightly. HSE06 had the measured type of doping in 24 of 26 cases, and the site, shape or spin in 10 of 14, some of them measured on thicker crystals, and two hosts' ionisation energies missed by 3% on average. Before doubtful measurements were set aside those were 25 of 29, 10 of 15 and, for three hosts, 6%. No formation energy was checked against a measurement. In r²SCAN+rVV10, and mostly in Mo and W dichalcogenides, a cell about twice as large moved formation energies and levels by 0.02 eV on average (under 1% of the mean energy or gap), though a shallow carrier's can move by 0.2. In that functional VASP repeated 49 formation energies to 0.02 eV on average (0.7% of their mean size), and 99 levels to under 0.01 eV (0.3% of the gap). In 59 cases from across this kind, a search with three times the starts found an HSE06 state that was over 0.1 eV lower (4% of a typical gap) at 10 of 195 charges, by up to 0.85 eV, though at none in a Mo or W dichalcogenide.", "definitions": "A defect counts as named while its guests stay near their sites and no other atom leaves its own by most of a bond. Other defects of the same atoms, such as swaps, weren't searched in full. Charge transition levels are thermodynamic, between the lowest shapes and spins found at each charge, and include the weakly screened energy of charging a sheet in vacuum. Of the band gaps, only the screened hybrid's and G₀W₀'s have that energy too, so a level just beyond another method's edge (a negative depth) can be inside a free sheet's gap. The screened hybrid's depths can be a few tenths of an eV too large, as its gap is mostly wider than G₀W₀'s and lacks spin–orbit coupling. A substrate or a dielectric would narrow the gap, and make donors and acceptors shallower. A carrier spreads over the cell if its mean weight on the outer half of the atoms is over 60% of that on all. A charge that is only such a carrier isn't counted, and a method that doesn't hold a charge has no value for its levels. A defect that is positive at mid-gap acts as a donor, and one that is negative as an acceptor, while a neutral one may still be a deep trap. There two charges are given where a level lies within 0.1 eV, and a neutral defect's spread carrier counts as given up. The screening length is 2π times the in-plane polarisability. One-electron levels are Kohn–Sham eigenvalues above that method's valence band, aligned by the far atoms with no charge correction. They're among the ten bands on either side of the last filled one, less those that spread over the cell. Without spin or spin–orbit coupling each holds two electrons. HSE06's solid reservoirs have r²SCAN+rVV10's cells, which are scaled to its own minimum unless they hold layers, chains or molecules. In a limit that is rich in one of the host's elements, the monolayer sets the other's, and no further compound is considered. A method in which the monolayer is unstable against its elements has no such limits. Heights count from the bent sheet, and nearest atoms are in Å from the defect's middle, with z along the normal. Moments are Hirshfeld's. A small v is a vacancy.", "notes": ["In HSE06 the level to the charge +1 lies well inside the valence band, and isn't listed."], "host_values": {"lattice_constants_Å": {"HSE06": [3.649], "r²SCAN+rVV10": [3.633], "rev-vdW-DF2": [3.629]}, "bonds_in_HSE06_Å": {"Hf–S": [2.55]}, "band_gap_eV": {"HSE06": 2.18, "screened hybrid": 3.05, "r²SCAN+rVV10": 1.63, "rev-vdW-DF2": 1.22, "r²SCAN+rVV10 with spin–orbit coupling": 1.56, "G₀W₀ from r²SCAN, on HSE06's structure": 3.04}, "valence_band_from_the_vacuum_eV": {"HSE06": -7.06, "screened hybrid": -7.5, "r²SCAN+rVV10": -6.71, "rev-vdW-DF2": -6.52, "r²SCAN+rVV10 with spin–orbit coupling": -6.64}, "static_screening_length_in_r²SCAN+rVV10_Å": 101.8, "carriers_trapped_by_the_perfect_sheet": {"about": "In the same cells and methods, the sheet with no defect was searched for a pair of holes or of electrons that traps itself, from joined atoms and broken bonds, and in HSE06 for a single carrier, from a few distortions. A positive depth means that they are lower trapped than in the band, and a negative one that the state is metastable. No barrier to trapping was calculated, and none of this was checked against a measurement.", "states": [{"carriers": "two holes", "structure_in_HSE06": "Of the host's atoms, these have drawn together: S–S from 3.65 to 2.09 Å. Of the host's atoms, these have drawn apart: Hf–S from 2.55 to 3.66 Å (×2). The sheet bends by 0.2 Å across the cell.", "transition": "(+2/0)", "above_the_valence_band_eV": {"HSE06": -0.27, "screened hybrid": 0.06, "r²SCAN+rVV10": -0.7}}]}, "formation_energy_eV_per_formula_unit": {"HSE06": -5.32, "r²SCAN+rVV10": -5.21, "rev-vdW-DF2": -4.72}}, "formation_energy_when_neutral_eV": {"from hcp Ti, O₂ gas, hcp Hf and α-S": {"HSE06": -1.12, "r²SCAN+rVV10": -1.36, "rev-vdW-DF2": -1.51, "r²SCAN+rVV10 in the large cell": -1.36}, "on the two limits": "They are lower bounds, since a guest's own compounds with the host's elements may form first, which can raise them by several eV.", "Hf-rich, with Ti from hcp Ti and O from O₂ gas": {"HSE06": -3.78, "r²SCAN+rVV10": -3.97, "rev-vdW-DF2": -3.87}, "S-rich, with Ti from hcp Ti and O from O₂ gas": {"HSE06": -6.44, "r²SCAN+rVV10": -6.57, "rev-vdW-DF2": -6.23}}, "energy_to_part_it_into_its_two_neutral_defects_eV": {"HSE06": -0.15, "r²SCAN+rVV10": -0.15, "rev-vdW-DF2": -0.14}, "charge_with_the_Fermi_level_at_mid_gap": {"HSE06": "0", "screened hybrid": "0", "r²SCAN+rVV10": "0", "rev-vdW-DF2": "0"}, "charges_stable_within_the_gap": {"HSE06": [0, -1], "screened hybrid": [2, 0, -1]}, "charge_transition_levels": [{"transition": "(+2/0)", "caution": "Some of these results are doubtful; see the notes after them.", "from_the_vacuum_eV": {"HSE06": -7.09, "screened hybrid": -7.18, "r²SCAN+rVV10": -7.18, "rev-vdW-DF2": -7.1, "r²SCAN+rVV10 with spin–orbit coupling": -7.17, "r²SCAN+rVV10 in the large cell": -7.21}, "above_the_valence_band_eV": {"HSE06": -0.03, "screened hybrid": 0.32, "r²SCAN+rVV10": -0.47, "rev-vdW-DF2": -0.58, "r²SCAN+rVV10 with spin–orbit coupling": -0.53, "r²SCAN+rVV10 in the large cell": -0.5}, "below_the_conduction_band_eV": {"HSE06": 2.21, "screened hybrid": 2.74, "r²SCAN+rVV10": 2.09, "rev-vdW-DF2": 1.8, "r²SCAN+rVV10 with spin–orbit coupling": 2.1, "r²SCAN+rVV10 in the large cell": 2.12}, "notes_on_the_results": {"caution": ["In the screened hybrid the two carriers come together (negative U), as no stable state was found at the charge +1."]}}, {"transition": "(0/-1)", "from_the_vacuum_eV": {"HSE06": -5.51, "screened hybrid": -5.47, "r²SCAN+rVV10": -5.27, "rev-vdW-DF2": -5.26, "r²SCAN+rVV10 with spin–orbit coupling": -5.27, "r²SCAN+rVV10 in the large cell": -5.26}, "above_the_valence_band_eV": {"HSE06": 1.55, "screened hybrid": 2.02, "r²SCAN+rVV10": 1.44, "rev-vdW-DF2": 1.25, "r²SCAN+rVV10 with spin–orbit coupling": 1.37, "r²SCAN+rVV10 in the large cell": 1.45}, "below_the_conduction_band_eV": {"HSE06": 0.63, "screened hybrid": 1.03, "r²SCAN+rVV10": 0.19, "rev-vdW-DF2": -0.03, "r²SCAN+rVV10 with spin–orbit coupling": 0.19, "r²SCAN+rVV10 in the large cell": 0.17}}, {"transition": "(-1/-2)", "from_the_vacuum_eV": {"HSE06": -4.27, "screened hybrid": -4.38}, "above_the_valence_band_eV": {"HSE06": 2.78, "screened hybrid": 3.12}, "below_the_conduction_band_eV": {"HSE06": -0.6, "screened hybrid": -0.06}}], "agreement_of_the_methods": "HSE06, r²SCAN+rVV10 and rev-vdW-DF2 agree on the sign of the formation energy from the elements, and span 0.39 eV, or 26% of the largest. HSE06, screened hybrid, r²SCAN+rVV10 and rev-vdW-DF2 agree on its charge at mid-gap. From the vacuum, the 4 functionals' (+2/0) levels span 0.09 eV, or 4% of HSE06's gap. From the vacuum, the 4 functionals' (0/-1) levels span 0.25 eV, or 11% of HSE06's gap. From the vacuum, the 2 functionals' (-1/-2) levels span 0.11 eV, or 5% of HSE06's gap.", "states": [{"charge": 2, "method": "HSE06", "net_spin_μB": 0, "structure": "One Ti lies 0.09 Å along the normal and 0.62 Å sideways from a site of Hf, with 1 O at 1.82 Å, 5 S at 2.25, 2.46, 2.48, 2.53 and 2.55 Å and 4 Hf at 3.16, 3.28, 3.49 and 3.96 Å. One O lies 0.75 Å inwards and 0.14 Å sideways from a site of S, with 1 Ti at 1.82 Å and 2 Hf at 2.16 and 2.19 Å. Around a taken site of Hf, S–S has closed from 3.65 to 3.17 Å. The two sites are 2.55 Å apart. Of the host's atoms, these have drawn together: S–S from 3.56 to 2.15 Å. The sheet bends by 0.2 Å across the cell. The Ti and the O are 1.83 Å apart.", "Bader_charges_e": ["Ti +1.99", "O -1.26"], "one_electron_levels_in_the_gap_eV": {"HSE06": ["2.11: empty, 38% on Hf, 36% on S, 25% on Ti"], "r²SCAN+rVV10 with spin–orbit coupling": ["1.38 (×2): empty", "1.45 (×2): empty"]}, "charge_correction_eV": 1.88, "nearest_atoms": ["Ti 0.08 -0.83 -0.20", "O -0.08 0.83 0.55", "S -1.57 -2.50 0.75", "S -0.48 -3.18 -0.98", "Hf 1.66 1.91 -0.14", "Hf -1.89 1.80 -0.21", "S 1.74 -0.29 -1.62", "S 1.53 -2.13 1.34", "S -1.83 -0.29 -1.65", "S -0.12 2.96 -1.63", "S -3.65 0.58 1.20", "Hf 3.53 -1.35 0.01", "S -1.93 3.81 1.32", "S 3.41 0.81 1.35", "S 1.63 3.89 1.35", "Hf 1.67 -4.52 0.28", "Hf -3.83 -1.37 -0.42"]}, {"charge": 0, "method": "HSE06", "net_spin_μB": 0, "structure": "One Ti lies 0.18 Å sideways from a site of Hf, with 1 O at 1.96 Å, 5 S at 2.46 (×4) and 2.55 Å and 6 Hf at 3.36 (×2), 3.62 (×2) and 3.73 (×2) Å. One O lies 0.80 Å inwards and 0.08 Å sideways from a site of S, with 1 Ti at 1.96 Å and 2 Hf at 2.12 Å. The two sites are 2.55 Å apart. The Ti and the O are 1.95 Å apart.", "Bader_charges_e": ["Ti +2.04", "O -1.31"], "one_electron_levels_in_the_gap_eV": {"HSE06": ["2.09: empty, 34% on Ti, 33% on Hf, 33% on S"], "r²SCAN+rVV10 with spin–orbit coupling": ["1.33 (×2): empty", "1.45 (×2): empty", "1.56 (×2): empty"]}, "nearest_atoms": ["Ti 0.00 -0.92 -0.13", "O 0.00 0.92 0.53", "Hf 1.72 1.96 -0.13", "Hf -1.72 1.97 -0.14", "S -1.69 -2.02 1.29", "S 1.69 -2.02 1.28", "S -1.81 -0.13 -1.59", "S 1.81 -0.13 -1.59", "S 0.00 -3.08 -1.49", "S 0.00 3.16 -1.59", "S -1.78 4.06 1.35", "S 1.79 4.06 1.35", "S -3.55 1.00 1.34", "S 3.56 1.00 1.34", "Hf 1.78 -4.20 -0.08", "Hf -1.78 -4.20 -0.08", "Hf -3.61 -1.10 -0.09", "Hf 3.62 -1.10 -0.09"], "next_states_found": [{"higher_by_eV": {"HSE06": 1.41}, "net_spin_μB": 2, "structure": "One Ti lies 0.34 Å sideways from a site of Hf, with 1 O at 1.94 Å, 5 S at 2.48, 2.55 (×3) and 2.57 Å and 5 Hf at 3.26, 3.31, 3.49, 3.71 and 3.83 Å. One O lies 0.79 Å inwards and 0.06 Å sideways from a site of S, with 1 Ti at 1.94 Å and 2 Hf at 2.10 Å. Around a taken site of Hf, S–S has closed from 3.56 to 3.04 Å. The two sites are 2.54 Å apart. The sheet bends by 0.2 Å across the cell. The Ti and the O are 1.94 Å apart."}]}, {"charge": -1, "method": "HSE06", "net_spin_μB": 1, "structure": "One Ti lies 0.15 Å sideways from a site of Hf, with 1 O at 2.02 Å, 5 S at 2.55 (×4) and 2.57 Å and 6 Hf at 3.36 (×2), 3.56 (×2) and 3.69 (×2) Å. One O lies 0.81 Å inwards from a site of S, with 1 Ti at 2.02 Å and 2 Hf at 2.08 Å. The two sites are 2.55 Å apart. The Ti and the O are 2.02 Å apart.", "largest_moments_μB": ["Ti 0.86"], "Bader_charges_e": ["Ti +1.83", "O -1.33"], "one_electron_levels_in_the_gap_eV": {"HSE06": ["0.56: up, filled, 68% on Ti, 25% on S, 6% on Hf"], "r²SCAN+rVV10 with spin–orbit coupling": ["1.10: filled"]}, "charge_correction_eV": 0.47, "nearest_atoms": ["Ti 0.00 -0.96 -0.13", "O 0.00 0.96 0.50", "Hf 1.70 1.93 -0.18", "Hf -1.71 1.93 -0.18", "S 1.76 -2.08 1.34", "S -1.76 -2.08 1.34", "S 0.00 -3.16 -1.46", "S -1.87 -0.10 -1.63", "S 1.87 -0.10 -1.63", "S 0.00 3.17 -1.63", "S -1.79 4.05 1.32", "S 1.79 4.05 1.32", "S 3.55 1.00 1.32", "S -3.55 1.00 1.32", "Hf 1.78 -4.19 -0.03", "Hf -1.78 -4.19 -0.03", "Hf 3.56 -1.11 -0.10", "Hf -3.56 -1.11 -0.10"]}, {"charge": -2, "method": "HSE06", "net_spin_μB": 2, "structure": "One Ti lies 0.05 Å along the normal and 0.07 Å sideways from a site of Hf, with 1 O at 2.26 Å, 5 S at 2.60 Å and 6 Hf at 3.39 (×2), 3.51 (×2) and 3.60 (×2) Å. One O lies 0.72 Å inwards and 0.10 Å sideways from a site of S, with 2 Hf at 2.01 Å and 1 Ti at 2.26 Å. The two sites are 2.55 Å apart. The Ti and the O are 2.26 Å apart.", "largest_moments_μB": ["Ti 1.40", "Hf 0.06", "Hf 0.06"], "Bader_charges_e": ["Ti +1.59", "O -1.33"], "one_electron_levels_in_the_gap_eV": {"HSE06": ["1.48: up, filled, 64% on Ti, 21% on S, 13% on Hf", "1.54: up, filled, 61% on Ti, 23% on S, 15% on Hf"]}, "charge_correction_eV": 1.89, "nearest_atoms": ["Ti 0.00 -1.07 -0.14", "O 0.00 1.07 0.59", "Hf 1.67 1.88 -0.16", "Hf -1.67 1.88 -0.16", "S -1.80 -2.15 1.38", "S 1.80 -2.15 1.38", "S 0.00 -3.28 -1.50", "S -1.88 -0.10 -1.65", "S 1.88 -0.10 -1.65", "S 0.00 3.15 -1.64", "Hf -3.51 -1.13 -0.10", "Hf 3.51 -1.13 -0.10", "Hf 1.77 -4.20 -0.03", "Hf -1.77 -4.20 -0.03", "S -1.79 4.05 1.32", "S 1.79 4.05 1.32", "S 3.56 0.98 1.32", "S -3.56 0.98 1.32"], "next_states_found": [{"higher_by_eV": {"HSE06": 0.53}, "net_spin_μB": 0, "structure": "One Ti lies 0.14 Å sideways from a site of Hf, with 1 O at 2.03 Å, 5 S at 2.51 (×2) and 2.53 (×3) Å and 6 Hf at 3.36 (×2), 3.51 (×2) and 3.66 (×2) Å. One O lies 0.79 Å inwards and 0.05 Å sideways from a site of S, with 1 Ti at 2.03 Å and 2 Hf at 2.08 Å. The two sites are 2.55 Å apart. The Ti and the O are 2.03 Å apart."}]}], "run_times": ["r²SCAN+rVV10 single point in our DFT code (36 atoms): 14 s on 4 vCPUs (AMD EPYC).", "r²SCAN+rVV10 rough relaxations of the search, up to eight in turn, in our DFT code, 17 runs (36 atoms): 47 to 1,827 s each on 4 vCPUs (AMD EPYC 9755).", "relaxations with a learned potential, and not DFT (36 atoms): 3 s on one shared H100.", "r²SCAN+rVV10 single point in our DFT code, 6 runs (108 atoms): 45 to 303 s each on 16 vCPUs (AMD EPYC, AMD EPYC 9755).", "r²SCAN+rVV10 relaxation in our DFT code, 9 runs (108 atoms): 196 to 1,107 s each on 16 vCPUs (AMD EPYC 9755).", "HSE06 single point in our DFT code (108 atoms): 14 s on one H200.", "HSE06 relaxation in our DFT code, 9 runs (108 atoms): 14 to 54 s each on one H100.", "HSE06 search for a lower electronic state in our DFT code, 5 runs (108 atoms): 71 to 87 s each on one H100.", "r²SCAN+rVV10 search for a lower electronic state in our DFT code, 4 runs (108 atoms): 585 to 883 s each on 16 vCPUs (AMD EPYC 9755).", "screened hybrid single point in our DFT code (108 atoms): 819 s on 16 vCPUs (AMD EPYC).", "screened hybrid single point with a search for a lower electronic state in our DFT code, 5 runs (108 atoms): 62 to 262 s each on one H100.", "rev-vdW-DF2 single point in our DFT code (108 atoms): 36 s on 16 vCPUs (AMD EPYC).", "rev-vdW-DF2 relaxation with a search for a lower electronic state in our DFT code, 5 runs (108 atoms): 209 to 897 s each on 16 vCPUs (AMD EPYC 9755).", "r²SCAN+rVV10 spin–orbit single point in our DFT code (108 atoms): 107 s on 32 vCPUs (AMD EPYC).", "r²SCAN+rVV10 spin–orbit single point with a search for a lower electronic state in our DFT code, 4 runs (108 atoms): 25 to 67 s each on one H100.", "r²SCAN+rVV10 single point in our DFT code (192 atoms): 12 s on one H200.", "r²SCAN+rVV10 relaxation in our DFT code, 4 runs (192 atoms): 21 to 62 s each on one H100."]}